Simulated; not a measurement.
{"formula": "Gd5In3O", "space_group": "I4/mcm", "property": "surface energy and work function", "of": {"face": "(0 0 1)", "terminations": ["2 Gd, with InO at 1.37 Å beneath it as cut", "GdIn2, with 2 Gd at 2.23 Å beneath it as cut"]}, "method": {"name": "r²SCAN on a slab", "program": "dft", "known_error": "In our r²SCAN tests on four faces of Fe and Ni, work functions were 0.25 to 1.0 eV too low, and Fe's mean surface energy matched measurement; other magnets' are untested."}, "notes": ["The slab was started in the crystal's magnetic order, and no other was tried at the face.", "The surface stress is rough: in our test on one face of a metal, it went from 0.8 to 1.9 N/m with the mesh and the thickness.", "The moments are sizes, for each element's outermost atoms, however deep those lie. Each is within a sphere whose radius is about 0.4 of its atom's shortest bond, so a change in that bond at the face changes the value by that alone.", "The cut breaks 20.7 Gd–In (3.25 to 3.61 Å) and 11.8 Gd–Gd (3.82 to 3.84 Å) bonds per nm², for the two new faces together.", "The slab's two sides differ, so its energy and stress are their means, and any pair of numbers is in the order of the terminations.", "The slab is bare and stoichiometric. A learned potential (PET-OMat, with Tb for Gd) chose its cut and starting positions, from which r²SCAN relaxed it, with its middle held. A reconstruction may have been missed, and no other thickness was tried.", "The remaining notes are on the crystal's structure and ground state.", "r²SCAN can choose the wrong magnetic order in a metal."], "caution": "The crystal's structure or ground state is in some doubt; see the notes after the results.", "values": {"mean_surface_energy_J_per_m2": 1.1, "work_function_eV": [2.98, 3.71], "mean_tensile_surface_stress_averaged_over_directions_N_per_m": 0.7, "outer_atoms_move_out_from_slab_middle_A": [{"Gd": -0.1}, {"Gd": {"least": -0.21, "greatest": -0.07}, "In": -0.05}], "moment_within_spheres_of_topmost_atoms_μB": [{"Gd": 6.99}, {"Gd": 7.31}], "their_moment_within_spheres_in_the_crystal_μB": [{"Gd": 6.95}, {"Gd": 7.23}]}, "structure": {"cell": {"a": 8.217, "c": 14.377}, "sites": [["Gd", "4c", 0, 0, 0], ["Gd", "16l", 0.1541, 0.6541, 0.155], ["In", "4a", 0, 0, 0.25], ["In", "8h", 0.3677, 0.8677, 0], ["O", "4b", 0, 0.5, 0.25]], "relaxed_in": "r²SCAN", "starting_structure": "a guess, made by putting other elements into another crystal's structure, and relaxing or resizing it with learned potentials", "slab": {"atoms": 36, "thickness_A": 14.4, "surface_cell": {"a": 8.22, "b": 8.22, "gamma": 90.0}}}, "ground_state": {"method": "r²SCAN", "program": "dft", "energy_above_hull_meV_per_atom": 0, "magnetic_order": "antiferromagnetic"}, "notes_on_the_results": {"notes": ["Another cut of this face gives 1.26 J/m², as the mean of its two sides.", "The remaining notes are on the crystal's structure and ground state.", "In its magnetic order, a distortion shifts atoms by up to 0.01 Å, which is averaged out in the structure that is given."]}, "run_times": {"this_property": ["The learned potential PET-OMat, first guess at the structure, which DFT may not use (36 atoms): 8 s on 4 vCPUs (AMD EPYC).", "The learned potential PET-OMat, screening and relaxations of candidate slabs, 3 runs (at most 96 atoms): from 31 s (1 face) to 2.0 min (6 faces) on 16 vCPUs, summing to 3.5 min.", "r²SCAN relaxation in a fixed cell, 4 runs (72 atoms, spin-polarised, cell with vacuum): from 9.4 min (10 k-points, 6 steps) to 25 min (15 k-points, 9 steps) on 32 vCPUs (AMD EPYC), summing to 59 min.", "r²SCAN relaxation in a fixed cell, 2 runs (36 atoms, 25 k-points, spin-polarised, cell with vacuum): 2.1 min (4 steps) and 7.8 min (6 steps) on 16 vCPUs (AMD EPYC).", "r²SCAN single point, 4 runs (72 atoms, spin-polarised, cell with vacuum): from 11 min (21 k-points) to 34 min (28 k-points) on 32 vCPUs, summing to 95 min.", "r²SCAN single point, 5 runs (36 atoms, spin-polarised): from 1.9 min (245 k-points) to 8.3 min (49 k-points, cell with vacuum) on 16 vCPUs (AMD EPYC), summing to 22 min.", "Together these used 91 vCPU-hours.", "These runs were for 6 cuts of its faces together."]}}